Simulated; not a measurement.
{"formula": "AgMg2InSe4", "space_group": "Cm", "property": "quasiparticle band gap", "method": {"name": "G₀W₀ from r²SCAN with the DFT code's correction for the incomplete basis, without phonons or spin–orbit coupling, but for the values that name the coupling", "program": "The DFT code, with the basis correction from", "known_error": "In our tests on 29 compounds of Ag, G₀W₀ from r²SCAN with the basis correction and the self-energy's diagonal alone missed 16 measured band gaps by 0.2 eV on average (by 7% in the median) and by 0.4 at worst, and was too wide in 4 and too narrow in 12. It lay from 0.27 eV below to 0.70 eV above the 13 measured optical gaps, which excitons can lower, and differed from them by 9% in the median. Spin–orbit coupling was included in those tests."}, "notes": ["For the gap with spin–orbit coupling, each band edge is moved as the coupling moves it in r²SCAN.", "Excitons absorb light below this gap: by some tens of meV in a covalent semiconductor, by up to several tenths of an eV in an oxide, and by 1 to 4 eV where molecular ions or separate groups, such as NO₂⁻ or VO₄³⁻, hold them.", "Coordinates of k are in the reciprocal axes of the conventional cell."], "caution": "Some of these results are doubtful; see the notes after them.", "structure": {"cell": {"a": 15.444, "b": 4.238, "c": 7.34, "beta": 117.11}, "sites": [["Ag", "2a", 0, 0, 0], ["Mg", "2a", 0.2277, 0, 0.5757], ["Mg", "2a", 0.7388, 0, 0.0929], ["In", "2a", 0.4761, 0, 0.52], ["Se", "2a", 0.1876, 0, 0.2022], ["Se", "2a", 0.413, 0, 0.7843], ["Se", "2a", 0.6687, 0, 0.6945], ["Se", "2a", 0.9296, 0, 0.2799]], "relaxed_in": "r²SCAN+rVV10", "starting_structure": "a calculated one, made by putting other elements into a structure from the Materials Project or the Crystallography Open Database and relaxing it with the learned potential PET-OMat"}, "values": {"band_gap_eV": 1.57, "gap_type": "direct, or nearly so", "valence_top_at": "Γ", "conduction_bottom_at": "Γ", "least_direct_gap_eV": 1.57, "numerical_error_eV": 0.25, "quasiparticle_weight_at_valence_top": 0.76, "quasiparticle_weight_at_conduction_bottom": 0.79, "gap_between_the_same_states_in_r²SCAN_eV": 0.63, "gap_between_the_same_states_with_bare_exchange_eV": 6.8, "band_gap_with_spin_orbit_eV": 1.56, "least_direct_gap_with_spin_orbit_eV": 1.56}, "ground_state": {"method": "r²SCAN+rVV10", "program": "dft", "energy_above_hull_meV_per_atom": 36, "band_gap_eV": 0.59, "magnetic_order": "none"}, "notes_on_the_results": {"notes": ["G₀W₀ starts from r²SCAN without rVV10, whose gap on this structure is 0.62 eV.", "Other k-points, in another valley or along a flat band, lie so near an edge in energy that whether the gap is direct is too close to tell. Taken at face value, the valence band is about as high at the zone-boundary point k = (1, 0, 0) as at Γ.", "In r²SCAN+rVV10 the valence-band top is at the zone-boundary point k = (1, 0, 0), where G₀W₀'s band is too near its own top to tell which is higher.", "On 144 k-points, with the screening and the empty bands cut off at 100 eV, G₀W₀'s gap is an unconverged 1.28 eV between the final edge states. Extrapolating the mesh, from 72 and 144 points, changes that by +0.03 eV. The DFT code's own correction for the incomplete basis, taken from two further runs on 72 k-points, one without it and one with it and with the program's own choice of bands and screening cutoff, changes it by +0.27 eV. The numerical error is about ±0.25 eV, mostly from the basis. The basis's share of that error isn't measured for this crystal, but is taken as 40% of the correction, and at least 0.25 eV.", "The compact d levels of Ag converge very slowly with the basis in GW, so where they form a band edge, the gap rests on the DFT code's correction for that basis, and may be off by a few tenths of an eV.", "Spin–orbit coupling changes r²SCAN's gap by under 0.02 eV.", "As is usual, this G₀W₀ takes only the self-energy's diagonal, and linearises the quasiparticle equation. The weights Z are from the runs without the basis correction.", "The DFT code gives the quasiparticle levels and their correction for the basis, and our own scripts extrapolate them in k-points and interpolate them onto a denser mesh of k-points."]}, "run_times": {"this_property": ["G₀W₀@r²SCAN quasiparticle energies with their ground state (8 atoms, 36 k-points, 543 bands, 100 eV screening cutoff): 19 s on 16 vCPUs (AMD EPYC).", "G₀W₀@r²SCAN quasiparticle energies with their ground state, 2 runs (8 atoms, 543 bands, 100 eV screening cutoff): 73 s (72 k-points) and 90 s (144 k-points) on 60 vCPUs (AMD EPYC).", "r²SCAN+rVV10 single point with band energies, 2 runs (8 atoms, 120 k-points): 13 s (bands at 28 k-points) and 15 s (bands at 27 k-points) on 4 vCPUs.", "G₀W₀@r²SCAN quasiparticle energies without the basis correction, with their ground state (8 atoms, 72 k-points, 543 bands, 100 eV screening cutoff): 8.7 min on 4 vCPUs (Intel Xeon).", "G₀W₀@r²SCAN quasiparticle energies with the basis correction, with their ground state (8 atoms, 72 k-points, 336 bands, 100 eV screening cutoff): 7.3 min on 4 vCPUs (Intel Xeon).", "r²SCAN single point, 2 runs (8 atoms): 10 s (48 k-points) and 22 s (200 k-points) on 4 vCPUs (AMD EPYC).", "r²SCAN single point with band energies (8 atoms, 120 k-points, bands at 146 k-points): 12 s on 16 vCPUs (AMD EPYC).", "r²SCAN single point with band energies (8 atoms, 120 k-points, bands at 21 k-points): 20 s on 4 vCPUs (AMD EPYC).", "r²SCAN+SOC single point with band energies (8 atoms, 64 k-points, with a search for the band edges over many further k-points): 20 s on 16 vCPUs (AMD EPYC).", "Together these used 4.1 vCPU-hours."]}}